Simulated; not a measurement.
{"formula": "KYAs2O7", "space_group": "C2", "property": "spin–orbit splittings at the band edges", "method": {"name": "r²SCAN with spin–orbit coupling", "program": "dft", "known_error": "In our tests on 11 semiconductors with no atom heavier than tellurium, r²SCAN's split-off energies were typically 5% under the measured ones (in Carrier and Wei, arXiv:cond-mat/0403409), while its gaps are usually too narrow, and its spin splittings have had only one test against measurement (Sakano et al., arXiv:1205.3005)."}, "notes": ["The bands, and so the gap, were made self-consistent with spin–orbit coupling, with no atom moved.", "Coordinates of k are in the reciprocal axes of the conventional cell.", "The remaining notes are on the crystal's structure and ground state.", "The gap in r²SCAN is typically 20 to 30% too narrow, by our tests."], "structure": {"cell": {"a": 7.382, "b": 9.306, "c": 4.975, "beta": 99.85}, "sites": [["K", "2a", 0, 0, 0], ["Y", "2a", 0, 0.6053, 0], ["As", "4c", 0.2063, 0.2787, 0.4247], ["O", "2b", 0, 0.2026, 0.5], ["O", "4c", 0.1477, 0.7836, 0.2818], ["O", "4c", 0.159, 0.4367, 0.2697], ["O", "4c", 0.2298, 0.6548, 0.7823]], "relaxed_in": "r²SCAN", "starting_structure": "a guess, made by putting other elements into a known structure and scaling its cell"}, "values": {"r²SCAN_gap_without_the_coupling_eV": 4.62, "r²SCAN_gap_with_the_coupling_eV": 4.62, "valence_top_at": "near k = (0.12, 0, 0.33)", "conduction_bottom_at": "Γ", "valence_spin_splitting_meV": 5, "conduction_spin_splitting_meV": 0, "conduction_spin_splitting_coefficient_α_eV_Å": "under 0.05"}, "ground_state": {"method": "r²SCAN", "program": "dft", "energy_above_hull_meV_per_atom": 34, "magnetic_order": "none"}, "notes_on_the_results": {"notes": ["Without the coupling, neither edge is a threefold level that lies clear of the other bands, so no split-off energy is given.", "Spins at the valence edge: the band's two branches lie 5.3 meV apart. The edge is a valley away from the k-points at which time reversal makes them meet, so it has no linear coefficient.", "Spins at the conduction edge: the band's two branches lie within 1 meV of each other. Near Γ they have no splitting that is linear in k, or one with a coefficient under 0.05 eV Å."]}, "run_times": {"this_property": ["r²SCAN+SOC single point with band energies (11 atoms, 60 k-points, with a search for the band edges over many further k-points): 27 s on 16 vCPUs (Intel Xeon)."]}}